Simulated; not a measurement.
{"formula": "AgAlSe2", "space_group": "P3m1", "property": "spontaneous polarisation and its reversal", "method": {"name": "r²SCAN, by the Berry phase along a path from a relaxed non-polar structure, at 0 K", "program": "The DFT code, with our own scripts for that structure, the path, the branch and the barrier", "known_error": "In our tests on 22 ferroelectric phases, the polarisation at 0 K was typically 28% from the one measured at finite temperature and usually too high, by half or more in all five with barriers under 5 meV per atom. At worst it was 6.6 times the measured one in SrBi₂Ta₂O₉ and 3.5 times in Sn₂P₂S₆, or 1.9 and 2.3 times other published values, which we took up only after seeing those misses. No measurement tests the barrier or the field."}, "notes": ["The polarisation is the change from the reference, a non-polar structure halfway to the reversed crystal, on the one branch that the Berry phase follows over 6 points of a path from there to the crystal, which are interpolated and not relaxed. It is the charge that this route carries, and one that moves other atoms, or turns whole molecules, can give another size or the opposite sign.", "The reference was relaxed with its symmetry held, and is given with its own axes, origin and order of sites.", "The ideal field comes from the path's steepest slope of the energy against the polarisation, with the whole crystal turning over at once. Real crystals switch at far lower fields, by moving the walls between domains, if they don't break down first.", "The search went on to far references, which take a large shear, or a shift of over 1.2 Å for some atom or 0.56 Å as a root mean square.", "Of two far references that were found, DFT was given only the one that a learned potential, PET-OMat, chose after relaxing each itself. No value here is the potential's.", "References were sought only in the crystal's primitive cell. An antipolar order that needs a larger cell wasn't tried, and could lie far lower, even below the crystal.", "The remaining notes are on the crystal's structure and ground state.", "r²SCAN puts Cu's and Ag's filled d levels too high, so such a compound's gap is typically 0.6 to 1.1 eV too narrow, and can close."], "caution": "Some of these results are doubtful; see the notes after them.", "values": {"spontaneous_polarisation_μC_per_cm2": 15.1, "switching_barrier_upper_bound_meV_per_atom": 62.1, "polar_well_depth_upper_bound_meV_per_atom": 7.4, "ideal_switching_field_upper_bound_MV_per_cm": 97.5, "its_components_along_the_axes_μC_per_cm2": {"c": 15.1}, "quanta_between_branches_μC_per_cm2": {"c": 133}, "shifts_along_the_polarisation_Å": {"Ag": 0.38, "Al": 0.09, "Se1": 0.14, "Se2": -0.14}, "reference_band_gap_eV": 1.35, "reference_energy_above_the_crystal_meV_per_atom": 7.4, "reference_structure": {"space_group": "R-3m", "cell": {"a": 3.737, "c": 22.997}, "sites": [["Ag", "3a", 0, 0, 0], ["Al", "3b", 0, 0, 0.5], ["Se", "6c", 0, 0, 0.1075]]}}, "structure": {"cell": {"a": 3.724, "c": 7.131}, "sites": [["Ag", "1a", 0, 0, 0], ["Al", "1b", "1/3", "2/3", 0.4596], ["Se", "1a", 0, 0, 0.6438], ["Se", "1c", "2/3", "1/3", 0.2499]], "relaxed_in": "r²SCAN", "starting_structure": "a calculated one from the Alexandria database"}, "ground_state": {"method": "r²SCAN", "program": "dft", "energy_above_hull_meV_per_atom": 96, "magnetic_order": "none"}, "notes_on_the_results": {"notes": ["The shifts of the crystal's sites run from the reference to the crystal, and are measured from the mean of the Se atoms. The largest shift in any direction is 1.14 Å, of Ag.", "The path has a hump, 45% of the way from the crystal to the reference. It may be far smaller or absent on a better path, and another route could be easier. Without the hump, the barrier would be the reference's own height.", "The path has a gap at every point that was calculated.", "A far one, in space group P-6m2, lies 644 meV per atom above the crystal. It gives no polarisation, since it has no gap, or one under 0.15 eV, in r²SCAN (whose gaps are usually too narrow).", "The remaining notes are on the crystal's structure and ground state.", "The crystal lies 96 meV per atom above another structure of this formula, a measured one (COD 1509160) in space group I-42d."]}, "run_times": {"this_property": ["r²SCAN relaxation, 5 runs (4 atoms): from 13 s (108 k-points, 4 steps) to 24 s (400 k-points, 5 steps) on 4 vCPUs (AMD EPYC), summing to 85 s.", "r²SCAN relaxation (4 atoms, 2,816 k-points, 5 steps): 11 s on 16 vCPUs (AMD EPYC).", "r²SCAN single point with band energies, 6 runs (4 atoms, 108 k-points): from 5 s (bands at 15 k-points) to 10 s (bands at 184 k-points) on 4 vCPUs (AMD EPYC), summing to 45 s.", "r²SCAN single point with Berry-phase polarisation, 6 runs (4 atoms, 405 k-points): 7 to 13 s each on 4 vCPUs (AMD EPYC), summing to 66 s.", "The learned potential PET-OMat, screening of polarisation-switching paths (4 atoms, 2 paths): 11 s on 4 vCPUs (Intel Xeon).", "Together these used 17 vCPU-minutes."]}}